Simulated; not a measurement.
{"step": "SiF3* → SiF2* + F*", "face": "hexagonal MoSi₂(10-11)", "about": "Part of a network of reactions for the thermal atomic layer deposition of MoSi2 on itself. The slab was cut from the crystal at rev-vdW-DF2's lattice (a = 4.612, c = 6.600 Å), and is 6.8 Å thick, with its lowest 45% of atoms held and Si outermost. In rev-vdW-DF2 it had the lowest surface energy, by only 0.7%, of 24 endings of 6 low-index faces that aren't polar, each in its smallest cell, at chemical potentials midway between those of the film's equilibria with its two neighbouring solids. In rev-vdW-DF2's tests of this slab with Cl, CO and an adatom, a finer k-mesh than the energies' moved an energy of adsorption by up to 0.02 eV (1.5%), a wider cell (where the site was the same) by 0.02 eV (1.3%), and more held layers by 0.03 eV (2.0%), where the percentages are of those energies' mean size. The solid MoSi2 of a cycle's reactions is the usual form, against which this one's static energy is +0.028 eV an atom in rev-vdW-DF2. The film is taken to be this form of the crystal, though it may grow in another, or be amorphous.", "method": "Plane-wave PAW DFT in our DFT code. rev-vdW-DF2 made the structures and vibrations, from starts that learned potentials proposed, and r²SCAN+rVV10, optB88-vdW and RPBE are single points on those structures. optB88-vdW is close kin to rev-vdW-DF2, so their agreement shows little, and RPBE has no dispersion, so it binds large fragments too weakly. A star marks what is adsorbed. Each fragment is alone in its cell on a clean face, where a film that grows is crowded and rough. Energies are electronic, with no zero-point energy unless they say so. The slab is Mo18Si42, with its lowest 27 atoms held, in a cell of 1.07 nm² by 22.5 Å, with a dipole correction. Its k-mesh is 2×2 shifted for structures and 3×3 for energies, which are extrapolated from a Gaussian smearing of 0.2 eV. Each energy had a search for lower electronic states. rev-vdW-DF2's also tested for a magnet, and the other methods have spin only where it found one. Wavenumbers are with the slab held still, so by the reduced mass the stretch of a bond to one of its atoms is too low, by up to about half where that atom is much the lighter. Reactants and products are each at their lowest found, and apart, from runs that aren't among those timed here. Atoms count as bonded within 1.22 times the sum of their covalent radii plus 0.1 Å, and hollows of different stacking aren't told apart.", "search": "The learned potential PET-MAD began 18 scans and 40 guesses with the bonds half made, and refined the lowest, which it also tried at 24 other places. Another learned potential climbed from 32 copies of the lowest tops. DFT tried 1 of the lowest paths, and a lower one may exist. Moves between sites and conformers are taken to be faster than the step. One calculator jumped between all these structures, which is the likely cause of any warning on its trajectory's energy.", "known_errors": ["Against 15 barriers of small molecules on Ru, Rh, Ir and NiAl, derived from measurements (three are those of functionals that match molecular beams, one of them RPBE), the mean absolute error was 0.41 eV (46% of the mean size) in rev-vdW-DF2, 0.50 (55%) in r²SCAN+rVV10, 0.35 (39%) in optB88-vdW and 0.16 (18%) in RPBE. On average rev-vdW-DF2 put the 7 from the gas 0.56 eV (77%) too low, the 5 splittings on the surface 0.29 eV (31%) too low and the 3 recombinations 0.28 eV (22%) too high. In rev-vdW-DF2, 29 differences between them of over 0.2 eV (0.87 on average) were 58% off, and 86% had the right sign. So rev-vdW-DF2 missed our pass mark (0.2 eV and 25%, with differences under 50% off and 85% right in sign). RPBE met it. Trends between faces are barely tested. No measured case had a halogen, a precursor or a large ligand, or was on Mo or a silicide.", "A random 162 steps were searched again on PET-MAD alone, about three times as hard and from another seed. In rev-vdW-DF2 its top was over 0.1 eV lower (about 14% of a typical barrier) in 24, and that much higher in 11. Only 10 of the lower ones were converged saddles that lead to the products, and those were at most 0.5 eV lower.", "As a test of the program alone, VASP made r²SCAN+rVV10 single points on the same structures for 1099 steps of smaller fragments without spin. Its barriers differed from our DFT code's by a mean 0.004 eV (0.6% of their mean size), and by at most 0.03."], "outcome": "The top is a saddle that was converged on DFT's forces, with a negative curvature along its mode. DFT relaxations from its two sides gave the structures before and after it. Those could stop at 0.05 eV/Å, so either may be a shelf and no true minimum.", "top_above_the_reactants_eV": {"rev-vdW-DF2": 0.06, "r²SCAN+rVV10": 0.04, "optB88-vdW": 0.08, "RPBE": 0.11, "range": "0.07 eV, of values near zero (0.04 eV without RPBE)"}, "reaction_energy_eV": {"rev-vdW-DF2": -0.04, "r²SCAN+rVV10": -0.03, "optB88-vdW": -0.05, "RPBE": -0.05, "range": "0.02 eV, of values near zero (0.02 eV without RPBE)", "signs": "too near zero to tell"}, "rates": {"about": "By transition-state theory, at kT/h over the highest in free energy of the top and the two sides, with no tunnelling, diffusion or count of equivalent paths. Where two fragments meet, a constant is per site, and is to be multiplied by both coverages. The adsorbate's atoms vibrate harmonically on a rigid slab, with imaginary modes and those under 50 cm⁻¹ raised to that, which understates the entropy of what is loosely bound.", "°C": [200, 300, 400], "forward": {"rev-vdW-DF2_zero_point_change_to_the_top_eV": -0.02, "rev-vdW-DF2_prefactor_over_the_top_at_300_°C_per_s": "1.4e+12", "log10_rate_constant_per_s": {"rev-vdW-DF2": [11.7, 11.8, 11.9], "r²SCAN+rVV10": [11.9, 12.0, 12.0], "optB88-vdW": [11.5, 11.6, 11.7], "RPBE": [11.2, 11.4, 11.5], "range": [0.7, 0.6, 0.5], "range_without_RPBE": [0.4, 0.4, 0.3]}}, "backward": {"rev-vdW-DF2_zero_point_change_to_the_top_eV": -0.01, "rev-vdW-DF2_prefactor_over_the_top_at_300_°C_per_s": "1.7e+12", "log10_rate_constant_per_s": {"rev-vdW-DF2": [11.3, 11.5, 11.6], "r²SCAN+rVV10": [11.5, 11.7, 11.7], "optB88-vdW": [10.9, 11.1, 11.3], "RPBE": [10.6, 10.9, 11.1], "range": [0.9, 0.8, 0.6], "range_without_RPBE": [0.6, 0.6, 0.4]}}}, "in_rev-vdW-DF2": {"apart": {"SiF3*": "Si to 1 Mo", "F*": "F to 1 Si", "SiF2*": "Si to 1 Mo and 1 Si"}, "along_the_path": {"before": {"eV_against_the_top_on_the_structures_mesh": -0.03, "parting_Si2–F3_Å": 1.79, "bonded": "Si to 1 Mo and 1 Si; F to 1 Si"}, "top": {"eV_against_the_top_on_the_structures_mesh": 0.0, "parting_Si2–F3_Å": 2.1, "bonded": "Si to 1 Mo and 2 Si; F to 1 Si"}, "after": {"eV_against_the_top_on_the_structures_mesh": -0.21, "parting_Si2–F3_Å": 3.15, "bonded": "Si to 1 Mo and 1 Si; F to 1 Si"}}, "at_the_top": {"bonds_to_the_slab_Å": {"Si2–Mo(s)": [2.43], "Si2–Si(s)": [2.79, 2.81], "F3–Si(s)": [1.76]}, "own_bonds_Å": {"F1–Si2": 1.6, "Si2–F3": 2.1, "Si2–F4": 1.61}, "bader_charge_e": -0.73, "bader_charges_e": {"F1": -0.85, "Si2": 1.86, "F3": -0.89, "F4": -0.86}, "work_function_eV": {"clean": 5.07, "with_it": 5.41}, "d_band_centre_of_the_bonded_atoms_when_clean_eV": -0.1, "largest_move_of_a_slab_atom_Å": 0.19, "wavenumbers_cm-1": "118i 66 102 123 168 200 225 272 371 470 819 862", "structure_Å": "F1 0.00 0.00 2.43; Si2 0.23 -0.95 1.16; F3 2.33 -0.79 1.21; F4 0.37 -2.39 1.86; Mo(s) -0.01 -0.35 -1.18; Si(s) 2.45 -1.04 -0.53; Si(s) -2.22 -1.70 0.02"}}, "run_times": ["a search for a fragment's poses with the learned potential PET-MAD (64 atoms): 395 s on 16 vCPUs (AMD EPYC).", "a search for a step's saddles with the learned potential PET-MAD (64 atoms): 521 s on 16 vCPUs (Intel Xeon).", "rev-vdW-DF2 search for a saddle and its ends in our DFT code, with the learned potential PET-MAD choosing the steps (64 atoms): 138 s on 16 vCPUs (AMD EPYC).", "rev-vdW-DF2 relaxation of a slab in our DFT code (60 atoms): 35 s on 16 vCPUs (Intel Xeon).", "rev-vdW-DF2 single point on a slab in our DFT code, with a search for lower electronic states, 3 runs (60 to 64 atoms): 17 to 202 s each on 16 vCPUs (AMD EPYC).", "r²SCAN+rVV10 single point on a slab in our DFT code, with a search for lower electronic states, 2 runs (60 to 64 atoms): 53 to 61 s each on 16 vCPUs (AMD EPYC).", "optB88-vdW single point on a slab in our DFT code, with a search for lower electronic states, 2 runs (60 to 64 atoms): 19 to 101 s each on 16 vCPUs (AMD EPYC, Intel Xeon).", "RPBE single point on a slab in our DFT code, with a search for lower electronic states, 2 runs (60 to 64 atoms): 12 to 34 s each on 16 vCPUs (AMD EPYC, Intel Xeon).", "searches for saddles and their ends with a learned potential, and not DFT (64 atoms): 12 s on one shared H100.", "rev-vdW-DF2 force constants of an adsorbate by finite differences in our DFT code (64 atoms): 407 s on 16 vCPUs (Intel Xeon)."]}